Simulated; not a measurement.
{"step": "Si–F → bare Si + F in a nearby bond, in a cell of charge +1", "site": "a dangling bond on Si, backed by two O and one Si", "place": "0.9 Å into the amorphous SiO₂ from interface 1, Si(001) under SiO₂", "stack": "SiO₂ on Si(001) (model 2)", "series": ["F that leaves one passivated site, to end in a nearby bond (at H134, a dangling bond on Si, backed by two O and one Si) in a stack of SiO₂ on Si(001) (model 2), by the charge"], "model": "The clean cell has 257 atoms and is 12.2 × 12.2 Å in the plane. It repeats 18 Å of Si and 12 Å of amorphous SiO₂, with no vacuum. In the plane the Si has r²SCAN's lattice constant (a = 5.444 Å). The film is one small, fully bonded network of about 2.2 g/cm³, which stands in for the glass. The channel's atoms with one, two and three bonds to O number 5, 4 and 3 at interface 1, and 3, 4 and 5 at interface 2. The cell is one of 48 networks that were annealed by switching bonds under a model of springs, with six H atoms on chosen sorts of site. The learned potential PET-MAD relaxed the lowest, and r²SCAN chose among eight for a low energy, a clean gap, a small field in the channel and a usual density. The cell was aged until 47 anneals and pushes with PET-MAD proposed nothing that r²SCAN put 0.01 eV lower. r²SCAN then relaxed its atoms and its period. A real interface has many local structures, and this is only one.", "method": "Plane-wave PAW DFT in our DFT code, with waves that fade out about a cutoff of 510 eV and end at 561, the one k-point (¼, ¼, ¼) and 0.01 eV of Gaussian smearing. A model of springs sketched routes for this step, with its possible partners and the sides from which they meet. PET-MAD and another learned potential followed those, and proposed 2 routes. The meta-GGA r²SCAN took a single point at each one's top, and relaxed the ends of each, with all atoms free in a fixed lattice. It ran a climbing-image nudged elastic band of five inner images on 2 of them, and the one with about the lowest top is given, with a preference for the named bonds and for low ends. The values in the screened hybrid HSE06 and the double range-separated hybrid HISS are single points on r²SCAN's structures. A charge's periodic images are removed by this study's own solution of Komsa and Pasquarello's model for layered dielectrics. A band edge is the bulk's in the same functional, lined up by the potential in its layer. Every functional's start, top and end were solved with a search for lower electronic states. This is one step at one site of one model, and another mechanism can be lower. The energies have no vibrations, tunnelling or temperature.", "known_errors": "Against 10 measured activation energies of H₂'s reaction with dangling bonds and of the H's loss, with zero-point terms, HSE06 was 0.35 eV off on average (16% of their size). That missed our marks, but beat predicting no change between like cases. The others' mean misses were: HISS 0.36 eV (17%), r²SCAN 0.39 eV (18%). At the Si and Ge of a channel, its barriers counted from H₂ in the gas were on average 0.33 eV too low (21%), and its energies to free an H atom 0.48 eV too high (18%). Some of the measured barriers count from H₂ dissolved in the oxide, which could move that first error by 0.1 eV (6%) either way. Those are all in Si, SiGe, SiC or SiO₂, and no other material's, passivant's or step's energy was checked. This stack's HSE06 barrier for holes from Si into amorphous SiO₂, as a mean over its interfaces, is 0.73 eV (16%) under the median of 4 laboratories' measurements. This stack's HSE06 barrier for electrons from the valence edge of Si into amorphous SiO₂, as a mean over its interfaces, is 0.51 eV (12%) under the median of 2 laboratories' measurements. In 162 cases drawn at random, a wider search from another seed found a top over 0.1 eV lower in r²SCAN for 11, by up to 1.05 eV (65% of its barrier). In 124 cases, VASP's r²SCAN barrier on the same structures differed by 0.01 eV on average (0.9%). A site alone was relaxed once from the clean stack's structure, with no search for lower forms. ", "notes": ["In r²SCAN the step between the relaxed ends differs from its name, as Si120–O256 also breaks and Si133–O256 also forms.", "The hybrids' values are single points on r²SCAN's path.", "In HSE06, HISS and r²SCAN the start has a hole in the stack's own bands, or on atoms further from the site. Its energy then may depend on this thin cell, so no barrier or reaction energy uses it.", "In HSE06, HISS and r²SCAN the top has a hole in the stack's own bands, or on atoms further from the site. Its energy then may depend on this thin cell, so no barrier or reaction energy uses it."], "conventions": "The reaction energy is the end's less the start's. Each is this route's own local minimum, with the reactants or the products side by side, and their lowest form can lie well under it. Atoms keep their numbers in the clean stack, but for added ones and the site's own H, which follow those, and z runs across the layers. Each near atom is given in one periodic image, so a bond may cross the cell's edge. An IAO charge is an atom's charge in our DFT code's intrinsic atomic orbitals. This thin cell's gap is wider than the bulk's, so it can hold a carrier on atoms that it would leave in a thick layer.", "bonds_in_r²SCAN": {"broken": ["Si120–O256", "Si126–Si146", "Si133–F258"], "formed": ["Si126–F258", "Si133–O256", "Si146–F258"]}, "eV over the neutral passivated site alone and a hole at the valence edge of Si": {"end": {"HSE06": 0.87, "HISS": 0.59, "r²SCAN": 1.07}}, "paths": {"r²SCAN": {"distance_along_it_angstrom": [0.0, 1.0, 2.04, 3.01, 4.15, 5.27, 6.29], "uncorrected_energy_eV": [0.0, 0.33, 2.07, 1.88, 1.59, 0.73, 0.59], "lengths_angstrom": {"Si120–O256": [1.7, 1.71, 1.83, 1.96, 2.17, 3.04, 3.16], "Si126–Si146": [2.33, 2.35, 2.32, 2.36, 3.15, 3.29, 3.33], "Si126–F258": [3.2, 2.92, 2.64, 2.68, 2.52, 1.99, 1.86], "Si133–O256": [3.37, 3.01, 2.14, 1.82, 1.76, 1.64, 1.64], "Si133–F258": [1.6, 1.62, 2.38, 3.06, 3.18, 3.12, 3.04], "Si146–F258": [3.12, 2.66, 1.86, 1.72, 1.61, 1.66, 1.68]}}}, "electrons_in_HSE06": {"gap of Si, eV": 1.13, "start": {"iao_charges": {"F258": -0.54, "Si133": 1.53, "Si126": -0.2, "Si146": 1.48}, "hirshfeld_spins": {"Si50": 0.02, "Si21": 0.01, "Si31": 0.01, "Si94": 0.01}}, "top": {"iao_charges": {"F258": -0.6, "Si133": 1.38, "Si126": -0.1, "Si146": 1.52}, "hirshfeld_spins": {"Si50": 0.02, "Si25": 0.02, "Si31": 0.02, "Si14": 0.01}}, "end": {"iao_charges": {"F258": -0.45, "Si133": 1.49, "Si126": 0.32, "Si146": 1.88}, "hirshfeld_spins": {"Si120": 0.51}, "localised orbitals over the valence edge of Si": [{"eV": 0.91, "spin": "down", "filling": 0.0, "largest_shares": {"Si120": 0.32, "Si107": 0.05}}]}}, "ends_in_r²SCAN": {"start": [{"atom": "F258", "bonds_angstrom": {"Si133": 1.598}}, {"atom": "Si133", "bonds_angstrom": {"F258": 1.598, "O234": 1.628, "O215": 1.635, "Si126": 2.441}, "bond_angles_degrees": [102.3, 102.9, 105.3, 110.6, 116.5, 117.0]}, {"atom": "Si126", "bonds_angstrom": {"Si146": 2.331, "Si116": 2.404, "Si133": 2.441, "Si117": 2.456}, "bond_angles_degrees": [95.5, 104.3, 106.4, 106.5, 119.4, 121.8]}, {"atom": "Si146", "bonds_angstrom": {"O209": 1.612, "O244": 1.614, "O220": 1.622, "Si126": 2.331}, "bond_angles_degrees": [106.6, 107.8, 108.3, 109.4, 110.0, 114.5]}], "end": [{"atom": "F258", "bonds_angstrom": {"Si146": 1.675, "Si126": 1.863}, "bond_angles_degrees": [140.6]}, {"atom": "Si133", "bonds_angstrom": {"O234": 1.633, "O256": 1.636, "O215": 1.638, "Si126": 2.431}, "bond_angles_degrees": [103.3, 108.3, 108.6, 111.1, 111.2, 114.2]}, {"atom": "Si126", "bonds_angstrom": {"F258": 1.863, "Si116": 2.348, "Si117": 2.401, "Si133": 2.431}, "bond_angles_degrees": [89.0, 100.7, 110.9, 111.7, 113.6, 125.1]}, {"atom": "Si146", "bonds_angstrom": {"O220": 1.579, "O209": 1.582, "O244": 1.584, "F258": 1.675}, "bond_angles_degrees": [98.3, 102.7, 104.1, 113.0, 115.7, 119.4]}]}, "near_atoms_in_r²SCAN_angstrom": {"start": {"F258": [0.88, -0.39, 0.78], "Si146": [-0.11, 2.08, -0.84], "Si133": [1.15, -1.2, -0.56], "O244": [0.92, 2.22, 0.4], "O220": [-1.61, 1.86, -0.26], "O234": [0.14, -2.47, -0.42], "Si126": [0.62, 0.43, -2.3], "O243": [-2.04, -2.26, 1.1], "Si162": [-2.48, 1.75, 1.1], "O215": [2.71, -1.7, -0.46], "Si9": [-0.74, -3.18, 0.78], "O209": [-0.1, 3.47, -1.66], "O197": [-1.58, 2.21, 2.35], "O211": [3.75, 0.64, -0.67], "Si140": [1.98, 3.15, 1.17], "O246": [0.19, -3.53, 2.06], "Si116": [-1.27, 0.04, -3.74], "Si153": [4.11, -0.88, -0.31], "O256": [1.74, -2.87, -3.43], "Si117": [2.36, 1.45, -3.7], "O224": [1.77, 4.66, 0.62], "Si155": [-0.56, 4.63, -2.68], "Si115": [0.23, -3.33, -4.05], "Si120": [3.28, -2.42, -4.0], "Si105": [-0.61, -1.57, -5.35], "Si107": [3.01, -0.36, -5.16]}, "top, those over 0.1 Å from the start": {"F258": [0.0, 0.0, 0.0], "Si146": [-0.04, 1.72, -0.69], "Si133": [1.22, -1.54, -1.35], "O244": [1.02, 2.14, 0.47], "O234": [0.2, -2.56, -0.61], "Si126": [0.65, 0.47, -2.52], "O243": [-1.98, -2.23, 0.95], "O215": [2.68, -1.67, -0.64], "Si9": [-0.68, -3.15, 0.66], "O209": [0.01, 3.2, -1.62], "O246": [0.25, -3.43, 1.96], "O256": [1.65, -2.7, -3.09], "Si117": [2.4, 1.48, -3.8], "Si155": [-0.51, 4.42, -2.51], "Si115": [0.18, -3.31, -3.96], "Si120": [3.26, -2.37, -3.91]}, "end, those over 0.1 Å from the start": {"F258": [0.3, 0.88, -1.09], "Si146": [-0.23, 2.34, -0.46], "Si133": [1.28, -1.96, -1.51], "O244": [0.72, 2.39, 0.81], "O220": [-1.76, 2.1, -0.16], "O234": [0.18, -2.23, -0.34], "Si126": [0.82, 0.11, -2.7], "Si162": [-2.66, 1.82, 1.18], "O215": [2.77, -1.93, -0.82], "Si9": [-0.72, -3.08, 0.74], "O209": [0.02, 3.34, -1.65], "O197": [-1.75, 2.23, 2.42], "O211": [3.53, 0.55, -0.59], "Si140": [1.99, 3.29, 1.32], "Si153": [4.05, -0.97, -0.47], "O256": [1.11, -3.11, -2.67], "Si117": [2.46, 1.47, -3.8], "Si115": [-0.02, -3.46, -3.88], "Si120": [3.78, -2.28, -4.14], "Si105": [-0.54, -1.67, -5.33], "Si107": [3.1, -0.35, -5.25]}}, "other_routes_in_r²SCAN": ["Its top lies 0.00 eV over the given one's, and in it Si133–O256 also forms."], "run_times": ["r²SCAN relaxation in our DFT code (257 atoms): 65 s on 16 vCPUs (AMD EPYC).", "r²SCAN single point with a search for lower states in our DFT code, 2 runs (257 atoms): 110 to 113 s each on 16 vCPUs (AMD EPYC).", "sketches of the reaction's routes from a model of springs: 3 s on 2 vCPUs (AMD EPYC).", "searches for saddles and their ends with a learned potential, and not DFT (257 atoms): 11 s on one shared H100.", "r²SCAN single point in our DFT code, 2 runs (257 atoms): 113 s each on 16 vCPUs (Intel Xeon 6975P-C).", "r²SCAN relaxation of a reaction's end in our DFT code, 3 runs (257 atoms): 67 to 216 s each on 16 vCPUs (AMD EPYC).", "search of the reaction's routes with the learned potential PET-MAD (257 atoms): 674 s on 16 vCPUs (AMD EPYC).", "r²SCAN relaxation of a reaction's end in our DFT code, 2 runs (257 atoms): 12 to 15 s each on one H100.", "r²SCAN elastic band in our DFT code, 2 runs (257 atoms): 65 to 104 s each on one H100.", "r²SCAN single point with a search for lower states in our DFT code, 3 runs (257 atoms): 13 to 14 s each on one H100.", "HSE06 single point with a search for lower states in our DFT code, 5 runs (257 atoms): 34 to 38 s each on one H100.", "HISS single point with a search for lower states in our DFT code, 5 runs (257 atoms): 48 to 53 s each on one H100."]}